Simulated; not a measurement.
{"formula": "LaZrFe2Ge2C", "space_group": "Cm", "property": "magnetic ground state among collinear orders", "method": {"name": "r²SCAN", "program": "dft", "known_error": "On metals of V to Ni other than oxides and halides in our tests, it told rightly whether a magnet has a net moment or is an antiferromagnet in 82 of 96, made strong magnets' net moments 14% too large on average, and gave moments to 13 of 22 that have no magnetic order. Its competing phases and elements may have used any of our builds. Put on one zero, their energies agreed within 0.13 meV per atom in nine of ten, but about one magnetic run in fifty ended in another state."}, "notes": ["The moments are spins alone, and a site's is that within a sphere whose radius is about 0.4 of its atom's shortest bond.", "A label such as Fe1 counts that element's sites, in the structure's order.", "r²SCAN puts the magnetic metals Cr, Fe and Co too low in energy beside many of their compounds, so one that has been made can seem unstable, most of all where that element is among its competing phases.", "Plain r²SCAN's moments in the antiferromagnetic metals that we tested were about right where the measured ones are large, but 1 to 2 μB too high where those are about 2 μB or less. Plain r²SCAN also gives moments, small or large, to many metals that have no magnetic order."], "caution": "Some of these results are doubtful; see the notes after them.", "values": {"magnetic_order": "antiferromagnetic", "kind_of_order_is_decided_in_this_method": true, "net_moment_μB_per_formula_unit": 0.0, "site_moments_μB": {"Fe1": [2.43, -2.43], "Fe2": [2.37, -2.37], "Ge1": [0.03, -0.03], "Ge2": [0.04, -0.04]}, "list_of_orders": [{"order": "the ground state's order (spins opposed in none of the Fe1–Fe2 pairs at 2.69 Å, all at 3.79 Å and none at 5.69 Å)", "energy_meV_per_magnetic_atom": -121}, {"order": "spins opposed in none of the Fe1–Fe2 pairs at 2.69 Å, all at 3.79 Å and all at 5.69 Å", "energy_meV_per_magnetic_atom": -116}, {"order": "spins opposed in half of the Fe1–Fe2 pairs at 2.69 Å, all at 3.79 Å and all at 5.69 Å", "energy_meV_per_magnetic_atom": -61}, {"order": "parallel spins", "energy_meV_per_magnetic_atom": 0}, {"order": "spins opposed in all of the Fe1–Fe2 pairs at 2.69 Å, all at 3.79 Å and all at 5.69 Å", "energy_meV_per_magnetic_atom": 26}]}, "structure": {"cell": {"a": 10.748, "b": 3.809, "c": 7.064, "beta": 125.67}, "sites": [["La", "2a", 0, 0, 0], ["Zr", "2a", 0.123, 0, 0.5691], ["Fe", "2a", 0.367, 0, 0.2183], ["Fe", "2a", 0.7679, 0, 0.369], ["Ge", "2a", 0.412, 0, 0.6058], ["Ge", "2a", 0.7073, 0, 0.9539], ["C", "2a", 0.5762, 0, 0.3311]], "relaxed_in": "r²SCAN", "starting_structure": "a calculated one from the Open Quantum Materials Database"}, "ground_state": {"method": "r²SCAN", "program": "dft", "energy_above_hull_meV_per_atom": 188}, "notes_on_the_results": {"notes": ["By their coarse meshes of k-points, the list's energies can be several meV off.", "Spins are parallel out to 2.69 Å, and opposed in all of the Fe1–Fe2 pairs at 3.79 Å and in none of the Fe1–Fe1 pairs at 3.81 Å.", "This is the lowest state found from 28 collinear starts. The list's distances and energies, per Fe, are from rougher runs with fewer k-points, on one structure close to the final one. With the two compared states relaxed and with the full k-points, this state lies 61 meV per Fe below the state that parallel spins led to. Some spins of a parallel start turned over by themselves, so there is no relaxed parallel state to compare with. The list leaves out further states, from +26 up."]}}